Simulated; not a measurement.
{"formula": "RbI3", "space_group": "Pnma", "property": "band gap under pressure", "method": {"name": "r²SCAN+rVV10, from cells of slightly less and more volume with the shape and atoms relaxed, at 0 K", "program": "dft", "known_error": "In our tests of r²SCAN on nine mostly stiff crystals without moments, the gap's dE/d ln V was on average 1.0 eV from the measured one and its dE/dP 7 meV per GPa, though a soft crystal's error per GPa can be many times that."}, "notes": ["The slopes leave out spin–orbit coupling, which can change them.", "The remaining notes are on the crystal's structure and ground state.", "The gap of a halide in r²SCAN+rVV10 is typically 25 to 35% too narrow, by our tests.", "With spin–orbit coupling a gap in r²SCAN+rVV10 is usually too narrow, so it needn't be nearer the real one than the gap without."], "caution": "Some of these results are doubtful; see the notes after them.", "values": {"gap_slope_with_pressure_meV_per_GPa": -86.4, "gap_slope_with_log_volume_eV": 1.0, "least_direct_gap_slope_with_log_volume_eV": 0.93, "hydrostatic_bulk_modulus_GPa": 11.6}, "structure": {"cell": {"a": 10.742, "b": 6.556, "c": 9.73}, "sites": [["Rb", "4c", 0.1695, 0.25, 0.0272], ["I", "4c", 0.1253, 0.25, 0.5443], ["I", "4c", 0.3428, 0.25, 0.3468], ["I", "4c", 0.4228, 0.25, 0.7625]], "relaxed_in": "r²SCAN+rVV10", "starting_structure": "a calculated one from the Materials Project"}, "ground_state": {"method": "r²SCAN+rVV10", "program": "dft", "energy_above_hull_meV_per_atom": 0, "band_gap_eV": 1.97, "band_gap_with_spin_orbit_eV": 1.82, "magnetic_order": "none"}, "notes_on_the_results": {"notes": ["With 2% less and more volume (steps of 0.02 in ln V), and the shape and atoms relaxed, the pressure changes by +0.25 and −0.22 GPa, which is a bulk modulus of 11.6 GPa. Each 1% of volume changes a by 0.26%, b by 0.38% and c by 0.36%.", "The r²SCAN+rVV10 gap changes by −20 meV when squeezed and by +21 meV when stretched, so dE/d ln V is 1.00 eV and dE/dP is −86.4 meV per GPa.", "The least direct gap changes by −19 meV when squeezed and by +18 meV when stretched, so its dE/d ln V is 0.93 eV and its dE/dP is −79.9 meV per GPa.", "A slope of under 1 eV in the volume is within the method's error, so even its sign is unsure."]}, "run_times": {"this_property": ["r²SCAN+rVV10 relaxation in a fixed cell, 6 runs (16 atoms, 60 k-points): from 13 s (1 step) to 34 s (4 steps) on 16 vCPUs (AMD EPYC), summing to 2.5 min.", "r²SCAN+rVV10 single point with band energies, 3 runs (16 atoms, 16 k-points, bands at 69 k-points): 14 to 23 s each on 16 vCPUs (AMD EPYC), summing to 60 s.", "Together these used 56 vCPU-minutes."]}}